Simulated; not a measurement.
{"series": "on bare cubic TaN(100), distorted: M(NMe₂)₄ dissociates at its bond to NMe₂", "what_changes": "the central atom M", "about": "These values are gathered from the members' own records, and the series may have further members that aren't given here. A pair of members is compared in the methods that have both. The methods disagree on it if two put it in opposite orders, each by more than any stated margin, and it's otherwise too close to tell if one is within that margin. Signs are counted likewise. A percentage is null where the mean size is within the margin. Agreement between methods doesn't show that they're right.", "quantities": [{"quantity": "the reaction energy, in eV", "methods_and_checks": ["Plane-wave PAW DFT on slabs in the DFT code, with no zero-point terms. A learned potential proposed the structures, r²SCAN+rVV10 converged them, and any other method is a single point on those. This sort of step missed our check against measurements. Against 10 barriers from the gas to the dissociation of H₂, CH₄ and NH₃ on elemental metals, derived from experiments, r²SCAN+rVV10 was off by 0.34 eV on average (55% of their mean size), and too low in 9. Of 24 differences over 0.3 eV between those cases, r²SCAN+rVV10 had the right sign in 24, and was off by 0.26 eV (35%) on average. Most of the references are for a rigid face, where ours relaxes. That of H₂ on Ru is on the way in from the gas, where ours is a later saddle. No precursor was checked. RPBE has no dispersion term, so can put a state that dispersion binds, as it does a large adsorbed molecule, far too high. The methods' agreement is therefore also counted without it."], "members": [{"member": "Hf", "note": "Its own record lists a doubt. The program warned of one of its states in rev-vdW-DF2 and RPBE.", "r²SCAN+rVV10": -4.31, "rev-vdW-DF2": -3.66, "RPBE": -0.24}, {"member": "Sn", "note": "Its own record lists a doubt.", "r²SCAN+rVV10": -6.38, "rev-vdW-DF2": -5.81, "RPBE": -2.84}], "agreement": {"margin": 0.03, "all methods but RPBE": {"on_each_member's_sign": {"agree": 2, "disagree": 0}, "on_each_pair's_order": {"agree": 1, "disagree": 0}}, "all methods": {"on_each_member's_sign": {"agree": 2, "disagree": 0}, "on_each_pair's_order": {"agree": 1, "disagree": 0}}, "rev-vdW-DF2 against r²SCAN+rVV10": {"on_each_member's_sign": {"agree": 2, "disagree": 0}, "on_each_pair's_order": {"agree": 1, "disagree": 0}, "mean_difference": 0.61, "mean_absolute_difference_as_percent_of_the_mean_size": 11.4, "mean_absolute_difference_in_changes_between_members_as_percent_of_their_mean_size": 3.9}, "RPBE against r²SCAN+rVV10": {"on_each_member's_sign": {"agree": 2, "disagree": 0}, "on_each_pair's_order": {"agree": 1, "disagree": 0}, "mean_difference": 3.8, "mean_absolute_difference_as_percent_of_the_mean_size": 71.2, "mean_absolute_difference_in_changes_between_members_as_percent_of_their_mean_size": 25.6}}}]}